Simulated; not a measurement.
{"formula": "LiPt2CdH", "space_group": "P4/mmm", "property": "electric field gradients and quadrupole couplings", "method": {"name": "r²SCAN", "program": "dft", "known_error": "These runs use's own PAW data, which differ from the ground state's."}, "notes": ["The gradients are for atoms at rest. Vzz is the tensor's principal value of largest size. A coupling is the size of eQVzz/h, for the isotope's tabulated quadrupole moment Q (Stone, IAEA, INDC(NDS)-0833, 2021).", "Spin–orbit coupling is left out, which can move the gradients at and beside Pt. In our tests it moved some heavy elements' by next to nothing, and Bi's in Bi₂Se₃ by over half.", "We haven't compared a gradient at Pt with measurement, so the known error doesn't cover it.", "Our tests had no ²H."], "caution": "Some of these results are doubtful; see the notes after them.", "structure": {"cell": {"a": 3.977, "c": 4.048}, "sites": [["Li", "1a", 0, 0, 0], ["Pt", "2e", 0, 0.5, 0.5], ["Cd", "1c", 0.5, 0.5, 0], ["H", "1b", 0, 0, 0.5]], "relaxed_in": "r²SCAN", "starting_structure": "a calculated one from the Open Quantum Materials Database"}, "values": {"sites": {"Li": {"Vzz_1e21_V_per_m2": -0.05, "asymmetry": 0.0, "isotope": "7Li", "quadrupole_coupling_size_MHz": 0.046, "highest_NQR_line_MHz": 0.023}, "Pt": {"Vzz_1e21_V_per_m2": 22.5, "asymmetry": 0.48, "Vzz_axis": "along c"}, "Cd": {"Vzz_1e21_V_per_m2": -9.52, "asymmetry": 0.0}, "H": {"Vzz_1e21_V_per_m2": 0.01}}}, "ground_state": {"method": "r²SCAN", "program": "dft", "energy_above_hull_meV_per_atom": 21, "magnetic_order": "none"}, "notes_on_the_results": {"notes": ["By Löwdin's projections in the DFT code, Pt's d orbitals hold 9.25 electrons, and dxy + dx²−y² − (dxz + dyz)/2 − dz² is −0.15, with z along the axis of Vzz. These counts move charge from anions to cations, so they compare only between sites with like neighbours, and to about 0.03 electron. A positive imbalance makes Vzz more positive, but uneven p orbitals, which aren't counted, often outweigh it.", "The gradient at Pt is what is left of large parts that cancel.", "At Li, Cd and H, a coarser mesh of k-points may change the gradient by up to a quarter, or by 0.04 × 10²¹ V/m² where it is small.", "At H the asymmetry comes out as 0.00, and 2H's coupling and highest NQR line as 0.0006 and 0.0004 MHz. Only Vzz is given as a value, and it shows only that the gradient is near zero, since in a metal so small a one may be mostly the k-mesh's noise."]}, "run_times": {"this_property": ["r²SCAN single point with electric field gradients (5 atoms, 6,144 k-points): 75 s on 4 vCPUs (Intel Xeon).", "r²SCAN single point with electric field gradients on a coarser k-mesh as a check (5 atoms, 2,816 k-points): 14 s on 4 vCPUs (Intel Xeon).", "r²SCAN single point (5 atoms, 1,296 k-points): 17 s on 4 vCPUs (Intel Xeon).", "Together these used 7.1 vCPU-minutes."]}}